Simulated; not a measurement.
{"material": "amorphous SiO₂/largely crystalline HfO₂ with an oxide layer of 75% La and 25% Dy", "family": "dipole layers between amorphous silica and largely crystalline hafnia", "design": {"dopant": "La", "codopant": "Dy", "share": 25}, "added_cations_1e14_per_cm2": {"Dy": 1.81, "La": 5.44}, "method": "Learned potentials made this structure. NEP89 quenched the two films, and PET-MAD relaxed them, and then, with every mass set to 25 u, melted the middle of the stack at 5000 K, held it at 3200 K for 4.5 ps, cooled it to 1400 K in 9 ps and then to 100 K, and relaxed it. r²SCAN in our DFT code at 500 eV (PAW, Γ point, dipole correction) then relaxed it for up to 12 steps, towards 0.12 eV/Å. Atoms tagged 0 stayed where the potentials put them, and those tagged 2 moved as one body. The undoped stacks' and crystalline oxides' values were calculated beforehand in our DFT code, with the same PAW files. A threshold shift is the vacuum step of a blank, which is the same stack with a layer of HfO₂, less this stack's. The learned potential is poor for open 4f shells, so it melted Y in place of Dy, and only the DFT relaxation tells the two apart. There Dy is trivalent, with its 4f electrons held in the core, so their levels are left out of the gap.", "check_against_measurements": "This method missed its check: for six elements, differences between mean shifts were 0.32 V off, where 0.25 was allowed and predicting no change gives 0.44. That supports a large change's direction, and not its size. The other quantities are unchecked. Measured with Dy alone, in other stacks: about −0.25 V from a 1 nm cap, of which an unknown share reached the interface (Van Elshocht et al., Journal of Vacuum Science and Technology B 27, 209, 2009).", "limits": "There is no silicon channel, gate metal or fixed charge, and the layer was put at the interface by hand. The potentials have no explicit long-range electrostatics. PET-MAD's energies favour large dipoles more than r²SCAN's do, so it probably exaggerates differences between layers. The slab's free faces can set its gap. The melt's height is fixed by an assumed volume for each oxide, which the added thickness mostly repeats.", "note": "This is one small glass. Its step scatters from glass to glass by 0.6 to 1.2 V, depending on the layer, so only the mean of many is a prediction. A state's shares are as our DFT code divides it among the atoms, and another division would give other shares.", "caution": "Some of these results are doubtful; see the notes after them.", "zero_of_the_shifts": "The blank only adds HfO₂ to HfO₂, which should shift nothing, yet its vacuum step lies 0.26 ± 0.05 V from that of the stack with no layer, for an unknown cause. So the zero of these shifts is unsure by about that much, and those from the blank were mostly more negative than the measured ones.", "threshold_shift_of_all_cells_V": {"mean": -0.62, "standard_error": 0.06, "cells": 127, "mean_from_the_stack_with_no_layer": -0.359}, "r2SCAN": {"vacuum_step_hafnia_less_silica_eV": -1.043, "slab_gap_eV": 4.182, "highest_filled_state_shares": {"O": 0.93, "Si": 0.0, "Hf": 0.02, "La": 0.04, "Dy": 0.01}, "lowest_empty_state_shares": {"O": 0.43, "Si": 0.0, "Hf": 0.55, "La": 0.02, "Dy": 0.0}, "threshold_shift_V": -0.308, "largest_force_left_eV_per_angstrom": 0.196, "dopants": {"Dy": {"effective_coordination_number": 4.62, "oxygen_bond_angstrom": 2.215, "share_of_its_oxygens_on_Si": 0.64, "share_of_its_oxygens_on_Hf": 0.27}, "La": {"effective_coordination_number": 5.65, "oxygen_bond_angstrom": 2.436, "share_of_its_oxygens_on_Si": 0.46, "share_of_its_oxygens_on_Hf": 0.5}}, "Si_O_Si_bridges": 42, "oxygens_on_one_Si": 12, "O_O_bonds": 0}, "structure_from_the_learned_potentials": {"cell_angstrom": [10.5, 10.5, 29.0], "elements": "O O O O Si O O Si O Si O Si O O O O O Si Si O O Si Si Si O Si O O O Si O O O Si Si O O O Si O Si O O Si O Si O O Si O O O O O Si O O O O O O Si O Si Si O O O Si O O Si O O Hf O O O O O Hf O Hf Hf O O O Hf Hf O Hf Hf O O Hf Hf O O O O O O O O O Hf O O Hf Hf O O O O O O O Hf O O O Hf Hf Hf O Hf Hf O O O Hf O O O Hf O O O Hf O Hf O Hf O La La O O La La Dy Dy O O O O O O O O O La La O", "tags": "11101010110011101010101001111111010100000111000000000001100111001111000111221212221211212222211111112212122121221211212111211122221221122111212211111111111111111111", "positions_angstrom": [[0.774, 6.619, 9.658], [7.906, 8.294, 9.8], [9.745, 6.1, 11.917], [5.884, 2.443, 5.539], [10.001, 2.669, 10.468], [0.564, 1.267, 5.454], [8.508, 0.842, 13.738], [8.22, 1.629, 8.339], [8.789, 5.955, 9.329], [4.295, 5.072, 10.3], [4.979, 0.571, 7.305], [3.121, 4.092, 7.722], [8.036, 0.173, 11.162], [0.636, 1.75, 9.819], [3.496, 6.951, 13.729], [8.508, 2.124, 5.3], [9.575, 8.835, 11.949], [9.2, 8.319, 5.916], [1.455, 8.018, 9.082], [8.0, 7.351, 5.31], [5.591, 1.029, 9.808], [5.835, 0.018, 8.558], [8.08, 9.038, 11.271], [1.862, 1.843, 8.816], [3.276, 1.653, 5.67], [4.45, 7.716, 9.107], [8.608, 2.352, 9.716], [3.22, 4.932, 9.102], [1.564, 8.038, 12.339], [2.26, 7.981, 13.854], [2.598, 9.407, 14.488], [0.719, 9.158, 9.966], [7.012, 6.582, 7.587], [10.04, 5.779, 10.33], [3.934, 6.487, 6.209], [2.984, 8.093, 9.654], [9.583, 1.3, 7.536], [5.411, 6.386, 5.515], [4.66, 1.943, 6.489], [0.157, 7.94, 5.267], [6.974, 6.236, 5.986], [9.711, 2.234, 11.983], [3.168, 1.935, 9.75], [8.833, 5.877, 13.378], [1.915, 0.639, 7.725], [9.534, 1.0, 5.933], [1.792, 3.168, 7.854], [2.84, 7.321, 5.35], [8.152, 7.243, 8.548], [7.395, 0.229, 8.151], [2.162, 9.77, 5.464], [4.149, 7.168, 7.651], [7.429, 4.682, 5.668], [3.195, 5.057, 6.434], [1.643, 8.293, 5.847], [7.107, 2.436, 12.25], [5.077, 6.503, 10.024], [9.048, 9.944, 5.665], [7.467, 2.858, 7.581], [7.044, 8.561, 12.404], [5.222, 3.683, 10.269], [8.289, 1.398, 12.244], [4.41, 3.12, 7.578], [1.981, 0.748, 6.079], [4.607, 2.121, 10.464], [0.013, 4.213, 10.391], [5.412, 9.017, 8.978], [3.759, 5.019, 11.807], [7.337, 3.072, 5.973], [9.196, 7.953, 7.519], [1.437, 8.235, 7.444], [0.636, 9.211, 11.611], [5.938, 9.371, 15.037], [6.785, 1.205, 16.627], [2.214, 0.407, 23.305], [0.462, 6.805, 23.729], [1.17, 1.237, 15.546], [2.217, 9.653, 21.721], [0.44, 8.121, 20.139], [5.715, 9.661, 21.717], [9.213, 0.408, 23.303], [5.714, 7.134, 21.918], [7.361, 7.212, 18.008], [5.714, 0.41, 23.301], [7.366, 3.41, 20.059], [0.873, 5.454, 19.08], [5.714, 1.884, 21.912], [7.012, 1.889, 18.466], [7.465, 8.247, 22.201], [7.465, 4.365, 23.674], [5.714, 5.66, 23.306], [0.466, 2.993, 22.203], [3.965, 4.364, 23.678], [8.712, 5.578, 18.184], [5.085, 4.877, 16.571], [9.412, 9.431, 19.459], [9.153, 8.288, 17.87], [6.256, 6.498, 16.393], [6.104, 8.894, 17.735], [3.52, 5.607, 19.59], [0.464, 4.363, 23.674], [9.215, 7.129, 21.908], [0.462, 3.122, 20.074], [7.467, 6.807, 23.728], [7.541, 8.317, 20.012], [7.465, 2.997, 22.2], [2.214, 7.126, 21.915], [0.583, 3.71, 16.637], [3.963, 8.245, 22.205], [9.272, 4.098, 19.418], [7.465, 9.615, 23.676], [0.463, 9.612, 23.672], [3.211, 10.028, 17.426], [2.214, 1.876, 21.913], [3.978, 3.124, 20.139], [5.12, 0.726, 18.825], [3.962, 6.806, 23.733], [5.39, 4.601, 19.735], [9.215, 1.879, 21.913], [3.209, 4.453, 17.16], [7.768, 0.28, 19.392], [2.346, 2.753, 16.232], [3.964, 2.996, 22.203], [2.077, 7.103, 19.405], [1.166, 7.159, 14.762], [2.671, 0.273, 19.092], [2.214, 5.656, 23.306], [5.714, 4.412, 21.719], [3.964, 1.556, 23.729], [3.966, 9.614, 23.678], [5.144, 0.028, 16.481], [7.463, 1.558, 23.726], [9.212, 9.656, 21.718], [8.832, 2.687, 18.043], [5.808, 9.502, 19.586], [9.215, 4.406, 21.717], [0.464, 1.554, 23.732], [9.837, 4.886, 14.203], [2.24, 3.907, 19.345], [6.081, 6.287, 19.153], [9.214, 5.659, 23.3], [5.858, 3.659, 17.941], [0.465, 8.242, 22.2], [2.216, 4.405, 21.722], [0.123, 5.921, 16.617], [1.677, 5.174, 13.128], [1.122, 0.094, 12.2], [2.399, 2.096, 18.295], [1.022, 9.466, 16.405], [9.452, 2.014, 15.709], [8.12, 9.386, 14.503], [5.681, 3.802, 12.741], [5.168, 4.549, 14.708], [4.379, 1.997, 12.048], [7.317, 5.409, 12.961], [0.74, 10.342, 18.814], [2.317, 3.409, 14.261], [3.993, 1.489, 15.656], [8.58, 7.193, 14.341], [3.856, 8.721, 19.938], [9.425, 10.252, 15.969], [2.673, 1.078, 13.478], [5.821, 7.143, 13.952], [1.76, 7.484, 17.564]]}, "structure_after_r2SCAN": {"cell_angstrom": [10.5, 10.5, 29.0], "elements": "O O O O Si O O Si O Si O Si O O O O O Si Si O O Si Si Si O Si O O O Si O O O Si Si O O O Si O Si O O Si O Si O O Si O O O O O Si O O O O O O Si O Si Si O O O Si O O Si O O Hf O O O O O Hf O Hf Hf O O O Hf Hf O Hf Hf O O Hf Hf O O O O O O O O O Hf O O Hf Hf O O O O O O O Hf O O O Hf Hf Hf O Hf Hf O O O Hf O O O Hf O O O Hf O Hf O Hf O La La O O La La Dy Dy O O O O O O O O O La La O", "tags": "11101010110011101010101001111111010100000111000000000001100111001111000111221212221211212222211111112212122121221211212111211122221221122111212211111111111111111111", "positions_angstrom": [[0.785, 6.62, 9.647], [7.827, 8.287, 9.751], [9.79, 6.06, 11.914], [5.884, 2.443, 5.539], [9.992, 2.67, 10.476], [0.564, 1.267, 5.454], [8.598, 0.562, 13.653], [8.22, 1.629, 8.339], [8.799, 5.96, 9.331], [4.346, 5.061, 10.264], [4.979, 0.571, 7.305], [3.121, 4.092, 7.722], [8.116, 0.139, 11.058], [0.645, 1.763, 9.832], [3.406, 6.857, 13.629], [8.508, 2.124, 5.3], [9.571, 8.676, 11.766], [9.2, 8.319, 5.916], [1.47, 8.016, 9.071], [8.0, 7.351, 5.31], [5.606, 1.019, 9.81], [5.835, 0.018, 8.558], [8.07, 9.008, 11.226], [1.862, 1.843, 8.816], [3.276, 1.653, 5.67], [4.458, 7.713, 9.103], [8.606, 2.371, 9.708], [3.232, 4.928, 9.101], [1.593, 8.058, 12.205], [2.232, 7.951, 13.73], [2.652, 9.36, 14.363], [0.744, 9.2, 9.881], [7.012, 6.582, 7.587], [10.053, 5.778, 10.321], [3.934, 6.487, 6.209], [2.995, 8.073, 9.66], [9.583, 1.3, 7.536], [5.411, 6.386, 5.515], [4.66, 1.943, 6.489], [0.157, 7.94, 5.267], [6.974, 6.236, 5.986], [9.684, 2.226, 11.988], [3.179, 1.923, 9.727], [8.843, 5.921, 13.354], [1.915, 0.639, 7.725], [9.534, 1.0, 5.933], [1.792, 3.168, 7.854], [2.84, 7.321, 5.35], [8.152, 7.243, 8.548], [7.395, 0.229, 8.151], [2.162, 9.77, 5.464], [4.149, 7.168, 7.651], [7.429, 4.682, 5.668], [3.195, 5.057, 6.434], [1.643, 8.293, 5.847], [7.119, 2.265, 12.382], [5.112, 6.5, 9.999], [9.048, 9.944, 5.665], [7.467, 2.858, 7.581], [6.992, 8.592, 12.327], [5.27, 3.67, 10.192], [8.329, 1.266, 12.234], [4.41, 3.12, 7.578], [1.981, 0.748, 6.079], [4.625, 2.13, 10.419], [0.025, 4.207, 10.38], [5.39, 9.027, 8.966], [3.835, 4.994, 11.771], [7.337, 3.072, 5.973], [9.196, 7.953, 7.519], [1.437, 8.235, 7.444], [0.587, 9.187, 11.522], [5.63, 9.155, 14.807], [6.678, 0.7, 16.304], [2.076, 0.068, 22.984], [0.324, 6.466, 23.408], [1.154, 1.157, 15.328], [2.079, 9.314, 21.4], [0.303, 7.85, 19.83], [5.577, 9.322, 21.397], [9.075, 0.069, 22.982], [5.576, 6.795, 21.597], [7.235, 6.928, 17.694], [5.576, 0.071, 22.981], [7.226, 3.065, 19.75], [0.791, 5.285, 18.87], [5.576, 1.545, 21.591], [6.911, 1.523, 18.081], [7.327, 7.908, 21.88], [7.327, 4.026, 23.354], [5.576, 5.321, 22.985], [0.328, 2.654, 21.882], [3.827, 4.025, 23.357], [8.569, 5.318, 18.001], [5.142, 4.756, 16.454], [9.308, 9.15, 19.135], [9.025, 8.011, 17.51], [6.415, 6.312, 15.946], [5.926, 8.566, 17.447], [3.41, 5.328, 19.485], [0.326, 4.024, 23.354], [9.077, 6.79, 21.588], [0.326, 2.839, 19.769], [7.329, 6.468, 23.407], [7.344, 7.911, 19.679], [7.327, 2.658, 21.88], [2.076, 6.787, 21.594], [0.61, 3.601, 16.608], [3.825, 7.906, 21.884], [9.123, 3.772, 19.123], [7.327, 9.276, 23.355], [0.325, 9.274, 23.351], [3.027, 9.829, 17.3], [2.076, 1.537, 21.593], [3.835, 2.786, 19.814], [5.022, 0.448, 18.54], [3.824, 6.467, 23.412], [5.23, 4.187, 19.41], [9.077, 1.54, 21.593], [3.258, 4.28, 17.046], [7.623, -0.079, 19.11], [2.358, 2.665, 16.042], [3.826, 2.657, 21.882], [2.056, 6.899, 19.181], [1.079, 7.211, 14.621], [2.475, 0.152, 18.93], [2.076, 5.317, 22.986], [5.576, 4.073, 21.399], [3.826, 1.217, 23.408], [3.828, 9.275, 23.357], [4.863, -0.245, 16.249], [7.325, 1.218, 23.406], [9.074, 9.318, 21.397], [8.691, 2.414, 17.71], [5.68, 9.213, 19.285], [9.077, 4.067, 21.396], [0.326, 1.215, 23.412], [9.807, 4.909, 14.212], [2.074, 3.732, 19.066], [5.726, 5.763, 18.355], [9.076, 5.32, 22.98], [5.756, 3.227, 17.599], [0.327, 7.903, 21.879], [2.078, 4.066, 21.401], [0.014, 5.858, 16.493], [1.683, 5.159, 13.016], [0.977, 0.079, 12.153], [2.265, 1.879, 18.038], [0.934, 9.36, 16.18], [9.539, 2.005, 15.46], [7.875, 9.398, 14.778], [5.748, 3.754, 12.687], [5.083, 4.328, 14.6], [4.393, 2.019, 11.994], [7.371, 5.363, 12.887], [0.573, 10.154, 18.651], [2.212, 3.323, 14.09], [3.893, 1.331, 15.472], [8.565, 7.276, 14.233], [3.765, 8.319, 19.685], [9.372, 10.304, 16.054], [2.658, 1.009, 13.301], [5.762, 7.08, 13.682], [1.689, 7.325, 17.357]]}, "notes_on_the_results": {"known_limit": "Where our DFT code holds a lanthanide's 4f shell in the core, it uses pslibrary's PAW files with an added f projector. That projector was set by agreement with VASP, so a repeat in VASP isn't wholly independent. "}, "run_times": ["melt and quench of 2 cells with the learned potential PET-MAD, 64 runs (164 atoms): 2,838 to 6,521 s each on 4 vCPUs (AMD EPYC, Intel Xeon).", "r²SCAN relaxation in our DFT code, 127 runs (164 atoms): 148 to 838 s each on 16 vCPUs (AMD EPYC, Intel Xeon).", "HSE06 single point in our DFT code, 4 runs (164 atoms): 502 to 893 s each on 16 vCPUs (AMD EPYC, Intel Xeon)."]}